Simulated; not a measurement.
{"formula": "HfRhPt4", "space_group": "C2/m", "property": "orbital make-up of the electronic states", "method": {"name": "r²SCAN, with Löwdin's projections of the states", "program": "our DFT code", "known_error": "In our tests on 61 crystals, our DFT code and VASP agreed within 0.05 eV on a centre and 1 point on a share nine times in ten, but another choice of orbitals often changes a share by 10 to 60% of itself, and typically moves a centre by 0.1 eV, or by 0.3 for an early metal's d and 0.7 for a metal's p."}, "notes": ["Our DFT code projects the states on free atoms' orbitals, made orthogonal by Löwdin's method, and our own script averages over energy, so counts and shares are approximate.", "A shell's centre is the mean energy of the middle 80% of its filled states, over all its element's atoms, and its marks are the means around their 10% and 90% points. Its count includes its share of the bonds, so a formally empty shell has one too.", "Energies are from the Fermi level, and states are counted down to −12 eV, or −17 for Hf 5d. A shell may have gaps between its marks, so its centre is a mean and needn't be a level. Weight in a distant band can pull a mark far out, and the centre too.", "Densities of states are of both spins, and are converged to about 5%, except beside narrow peaks and in dips. Those at the Fermi level are averaged over about 0.1 eV, so beside a steep edge they take in its tail.", "The rest of the states lies in shells that aren't named, such as most elements' outer s, or in no orbital, as between the atoms. Most metals' empty p shells aren't projected on, so their neighbours' counts and shares take in part of that weight.", "These states are calculated without spin–orbit coupling, which would split Hf 5d and Pt 5d."], "values": {"filled_shells": {"Hf 5d": {"electrons_per_atom": 2.9, "centre_eV": -3.63, "lower_mark_eV": -6.3, "upper_mark_eV": -1.0}, "Rh 4d": {"electrons_per_atom": 8.3, "centre_eV": -2.66, "lower_mark_eV": -5.4, "upper_mark_eV": -0.6}, "Pt 5d": {"electrons_per_atom": 8.9, "centre_eV": -3.51, "lower_mark_eV": -5.8, "upper_mark_eV": -1.0}}, "states_at_the_fermi_level_per_eV_per_atom": 0.73, "mean_states_per_eV_per_atom_in_ranges_from_the_fermi_level": {"−1.5 to 0 eV": 1.01, "−0.3 to 0 eV": 0.77, "0 to 0.3 eV": 0.67, "0 to 1.5 eV": 0.55}, "shares_at_the_fermi_level_percent": {"Pt 5d": 53, "Rh 4d": 34, "Hf 5d": 5, "the rest": 9}, "states_at_the_fermi_level_per_eV_per_atom_of_its_element": {"Hf 5d": 0.2, "Rh 4d": 1.49, "Pt 5d": 0.58}}, "structure": {"cell": {"a": 4.867, "b": 8.483, "c": 4.839, "beta": 109.95}, "sites": [["Hf", "2a", 0, 0, 0], ["Rh", "2d", 0, 0.5, 0.5], ["Pt", "4g", 0, 0.3361, 0], ["Pt", "4h", 0, 0.168, 0.5]], "relaxed_in": "r²SCAN", "starting_structure": "a calculated one from the Alexandria database"}, "ground_state": {"method": "r²SCAN", "program": "our DFT code", "energy_above_hull_meV_per_atom": 80, "magnetic_order": "none"}, "notes_on_the_results": {"notes": ["Within 1.5 eV of the Fermi level the density of states, per eV and atom and averaged over about 0.1 eV, is highest (1.31) at the lower end of that range. Within 1.5 eV of the Fermi level it is lowest (0.31) at the upper end of that range."]}, "run_times": {"this_property": ["Our DFT code, r²SCAN single point with density of states (6 atoms, 648 k-points, 3,840-point k-mesh for the density of states): 36 s on 16 vCPUs (AMD EPYC)."]}}